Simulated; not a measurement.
{"series": "Loss of NEtMe from Se(NEtMe)Z as a radical, in the gas", "what_changes": "the ligand Z, which stays", "about": "These values are gathered from the members' own records, and the series may have further members that aren't given here. A pair of members is compared in the methods that have both. The methods disagree on it if two put it in opposite orders, each by more than any stated margin, and it's otherwise too close to tell if one is within that margin. Signs are counted likewise. A percentage is null where the mean size is within the margin. Agreement between methods doesn't show that they're right.", "quantities": [{"quantity": "the reaction's enthalpy at 298 K, in kJ/mol", "methods_and_checks": ["Single points, in Gaussian bases, on PBE0-D3(BJ) structures, with shared vibrational and spin–orbit terms. CCSD(T) is in a triple-zeta basis, with MP2's correction to quadruple zeta. A member may never have been made. The check that follows covers only the members that are marked as within it. On 36 measured main-group bond enthalpies (nearly all to H, halogens or alkyls, and none of them to Ga or In), ωB97M-V is off by a mean of 10 kJ/mol (3.1%), and passes the marks that were set beforehand."], "members": [{"member": "SeH(NEtMe) (Z = H)", "ωB97M-V": 195.5, "PBE0-D3(BJ)": 194.0, "r²SCAN-D4": 180.6, "ωB97M(2)": 209.5, "CCSD(T)": 204.5}, {"member": "SeMe(NEtMe) (Z = Me)", "ωB97M-V": 194.6, "PBE0-D3(BJ)": 191.6, "r²SCAN-D4": 178.2, "ωB97M(2)": 209.0, "CCSD(T)": 204.9}, {"member": "SeCl(NEtMe) (Z = Cl)", "ωB97M-V": 224.1, "PBE0-D3(BJ)": 224.0, "r²SCAN-D4": 215.1, "ωB97M(2)": 239.4, "CCSD(T)": 234.2}, {"member": "Se(NEtMe)2 (Z = NEtMe, ethylmethylamido)", "ωB97M-V": 173.3, "PBE0-D3(BJ)": 165.5, "r²SCAN-D4": 149.4, "ωB97M(2)": 184.5, "CCSD(T)": 182.5}], "agreement": {"margin": 4.0, "all methods": {"on_each_member's_sign": {"agree": 4, "disagree": 0}, "on_each_pair's_order": {"agree": 5, "disagree": 0, "too_close_to_tell": 1}}, "PBE0-D3(BJ) against ωB97M-V": {"on_each_member's_sign": {"agree": 4, "disagree": 0}, "on_each_pair's_order": {"agree": 5, "disagree": 0, "too_close_to_tell": 1}, "mean_difference": -3.1, "mean_absolute_difference_as_percent_of_the_mean_size": 1.6, "mean_absolute_difference_in_changes_between_members_as_percent_of_their_mean_size": 16.0}, "r²SCAN-D4 against ωB97M-V": {"on_each_member's_sign": {"agree": 4, "disagree": 0}, "on_each_pair's_order": {"agree": 5, "disagree": 0, "too_close_to_tell": 1}, "mean_difference": -16.1, "mean_absolute_difference_as_percent_of_the_mean_size": 8.2, "mean_absolute_difference_in_changes_between_members_as_percent_of_their_mean_size": 30.1}, "ωB97M(2) against ωB97M-V": {"on_each_member's_sign": {"agree": 4, "disagree": 0}, "on_each_pair's_order": {"agree": 5, "disagree": 0, "too_close_to_tell": 1}, "mean_difference": 13.7, "mean_absolute_difference_as_percent_of_the_mean_size": 7.0, "mean_absolute_difference_in_changes_between_members_as_percent_of_their_mean_size": 8.3}, "CCSD(T) against ωB97M-V": {"on_each_member's_sign": {"agree": 4, "disagree": 0}, "on_each_pair's_order": {"agree": 5, "disagree": 0, "too_close_to_tell": 1}, "mean_difference": 9.65, "mean_absolute_difference_as_percent_of_the_mean_size": 4.9, "mean_absolute_difference_in_changes_between_members_as_percent_of_their_mean_size": 3.1}}}, {"quantity": "the length of the bond that breaks, in Å", "methods_and_checks": ["Relaxed in PBE0-D3(BJ), in the DFT code. On 33 measured gas-phase bond lengths, PBE0-D3(BJ) is off by a mean of 0.009 Å (0.5%), and passes the marks that were set beforehand."], "members": [{"member": "SeH(NEtMe) (Z = H)", "PBE0-D3(BJ)": 1.842}, {"member": "SeMe(NEtMe) (Z = Me)", "PBE0-D3(BJ)": 1.843}, {"member": "SeCl(NEtMe) (Z = Cl)", "PBE0-D3(BJ)": 1.78}, {"member": "Se(NEtMe)2 (Z = NEtMe, ethylmethylamido)", "PBE0-D3(BJ)": 1.835}]}]}